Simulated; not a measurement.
{"formula": "Mg3ZnO4", "space_group": "Cmmm", "property": "Seebeck coefficient against doping and temperature", "of": {"carriers": "holes"}, "method": {"name": "Boltzmann equation at a constant relaxation time, on HSE06's bands with spin–orbit coupling, as our own script fitted them to its levels and r²SCAN's", "program": "The DFT code and BoltzTraP2 26.3.1"}, "notes": ["BoltzTraP2 interpolated the bands from 607 k-points that symmetry leaves distinct, and misses further points near the edges by about 1 meV.", "Each mass is that of one parabolic band with as many holes and the same conductivity or Seebeck coefficient.", "The values without an axis are for grains of all orientations side by side.", "While one sign of carrier conducts, the coefficient depends on how the relaxation time changes with energy, and not on its length. The second set of values has scattering in proportion to the density of states, which in doped crystals missed measurements by more, nearly always falling short, and sometimes had the wrong sign.", "Doping only moves the Fermi level in the static crystal's bands, which is crude at 10²¹ per cm³. Phonon drag and polarons are left out, and whether the crystal can be so doped or so heated isn't calculated.", "The remaining notes are on the crystal's structure and ground state.", "The gap in r²SCAN is typically 20 to 30% too narrow, by our tests."], "caution": "Some of these results are doubtful; see the notes after them.", "structure": {"cell": {"a": 5.965, "b": 8.44, "c": 2.987}, "sites": [["Mg", "2a", 0, 0, 0], ["Mg", "4f", 0.25, 0.25, 0.5], ["Zn", "2b", 0.5, 0, 0], ["O", "4h", 0.2452, 0, 0.5], ["O", "4i", 0, 0.2473, 0]], "relaxed_in": "r²SCAN", "starting_structure": "a calculated one from the Alexandria database"}, "values": {"net_doping_per_cm3": [1e+18, 1e+19, 1e+20, 1e+21], "seebeck_coefficient_microvolt_per_K": {"300 K": [870, 671, 473, 277], "600 K": [914, 716, 518, 318], "900 K": [932, 734, 536, 336]}, "seebeck_coefficient_with_scattering_by_density_of_states_microvolt_per_K": {"300 K": [819, 621, 426, 252], "600 K": [922, 724, 526, 330], "900 K": [952, 754, 556, 357]}, "seebeck_coefficient_by_axis_microvolt_per_K": {"a": {"300 K": [881, 683, 484, 286], "600 K": [919, 721, 522, 322], "900 K": [935, 737, 538, 338]}, "b": {"300 K": [852, 654, 456, 266], "600 K": [912, 713, 515, 316], "900 K": [935, 737, 538, 339]}, "c": {"300 K": [867, 669, 471, 273], "600 K": [910, 711, 513, 313], "900 K": [927, 729, 530, 331]}}, "conductivity_over_relaxation_time_1e18_per_ohm_m_s": {"300 K": [0.0073, 0.073, 0.73, 7.4], "600 K": [0.008, 0.08, 0.8, 8.0], "900 K": [0.008, 0.08, 0.8, 8.0]}, "conductivity_over_relaxation_time_by_axis_1e18_per_ohm_m_s": {"a": {"300 K": [0.0095, 0.095, 0.95, 9.8], "600 K": [0.011, 0.11, 1.1, 11], "900 K": [0.011, 0.11, 1.1, 11]}, "b": {"300 K": [0.0052, 0.051, 0.51, 5.0], "600 K": [0.0053, 0.053, 0.53, 5.3], "900 K": [0.0053, 0.053, 0.53, 5.3]}, "c": {"300 K": [0.0072, 0.072, 0.72, 7.3], "600 K": [0.0076, 0.076, 0.76, 7.7], "900 K": [0.0075, 0.075, 0.75, 7.5]}}, "fermi_level_below_the_valence_band_top_eV": {"300 K": [-0.19, -0.13, -0.07, 0.0], "600 K": [-0.43, -0.31, -0.19, -0.06], "900 K": [-0.68, -0.5, -0.32, -0.14]}, "conductivity_mass_in_electron_masses": {"300 K": [3.9, 3.9, 3.9, 3.8], "600 K": [3.5, 3.5, 3.5, 3.5], "900 K": [3.5, 3.5, 3.5, 3.5]}, "seebeck_mass_in_electron_masses": {"300 K": [18, 18, 18, 18], "600 K": [13, 13, 13, 13], "900 K": [10, 10, 10, 9.8]}, "highest_power_factor_over_relaxation_time_1e10_W_per_m_K2_s": {"300 K": 57, "600 K": 81, "900 K": 91}, "doping_at_that_power_factor_per_cm3": {"300 K": 1e+21, "600 K": 1e+21, "900 K": 1e+21}, "seebeck_coefficient_at_that_power_factor_microvolt_per_K": {"300 K": 277, "600 K": 318, "900 K": 336}, "gap_of_these_bands_eV": 5.29}, "ground_state": {"method": "r²SCAN", "program": "dft", "energy_above_hull_meV_per_atom": 24, "magnetic_order": "none"}, "notes_on_the_results": {"notes": ["The bands are r²SCAN's, corrected by a fit to HSE06's own levels at 58 k-points. Near the edges the fit misses a point that is left out of it by about 7 meV, on average.", "The bands have a gap of 5.29 eV, against a gap of 4.21 eV in r²SCAN with spin–orbit coupling.", "Within 0.3 eV of their top, the valence bands have maxima at the zone-boundary point k = (0.5, 0.5, 0) (2 valleys) and at the zone-boundary point k = (0, 1, 0.5) (one valley, 0.05 eV lower). Here k is in the reciprocal axes of the conventional cell. Valleys with a barrier of under 15 meV between them count as one.", "The highest power factor is sought among the dopings of 10¹⁷ to 10²¹ per cm³ that give the coefficient the carriers' own sign, and leave the Fermi level within 0.5 eV of the gap. At 300, 600 and 900 K it is still rising at one of those limits."], "on_the_method": {"known_error": "In our only tests with gaps over 1 eV in r²SCAN, on three oxides and TiCoSb, whose gaps reach 2.2 eV, it fell short of all 14 measured coefficients, typically by a third."}}, "run_times": {"this_property": ["r²SCAN+SOC single point with band energies, 6 runs (8 atoms, 120 k-points): from 6 s (bands at 47 k-points) to 13 s (bands at 146 k-points) on 16 vCPUs (AMD EPYC), summing to 58 s.", "r²SCAN+SOC single point with band energies, 2 runs (8 atoms, 120 k-points): 11 s (bands at 21 k-points) and 12 s (bands at 24 k-points) on 4 vCPUs (AMD EPYC).", "Gaussian-process model of a hybrid's correction to the bands, 3 runs: 2 to 3 s each on 4 vCPUs (Intel Xeon), summing to 7 s.", "HSE06+SOC single point with band energies, 2 runs (8 atoms, 105 k-points, light settings): 50 s (bands at 15 k-points) and 58 s (bands at 19 k-points) on 16 vCPUs (AMD EPYC).", "BoltzTraP2, band interpolation and Boltzmann transport (8 atoms, 8 bands, 607 irreducible k-points): 8 s on 4 vCPUs (Intel Xeon).", "BoltzTraP2, band interpolation and search for valleys (8 atoms, 8 bands, 607 irreducible k-points): 5 s on 4 vCPUs (Intel Xeon).", "Together these used 47 vCPU-minutes."]}}